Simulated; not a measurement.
{"formula": "Na2FeIO6", "space_group": "P2_1/c", "property": "electric field gradients and quadrupole couplings", "method": {"name": "r²SCAN", "program": "dft", "known_error": "In our tests on 74 crystals, none a known magnet or with a U, 83 quadrupole couplings lay typically 10% from the measured ones, but small ones can be far off, and in four salts with nearly degenerate d orbitals Fe's Mössbauer splittings were mostly 1.6 to 3 times too large."}, "notes": ["The gradients are for atoms at rest. Vzz is the tensor's principal value of largest size. A coupling is the size of eQVzz/h, for the isotope's tabulated quadrupole moment Q (Stone, IAEA, INDC(NDS)-0833, 2021). A site's number counts its element's sites in the structure's order.", "Spin–orbit coupling is left out, which can move the gradients at and beside I. In our tests it moved some heavy elements' by next to nothing, and Bi's in Bi₂Se₃ by over half.", "The gradients are those of the magnetic state, whose order, uneven filling of the orbitals or slight distortion can give a site a gradient or an asymmetry that the structure's symmetry forbids. Where it makes a site's atoms differ, the largest is given. An NQR line leaves out the hyperfine field of that order, which would split it.", "The remaining notes are on the crystal's structure and ground state.", "r²SCAN can choose the wrong magnetic order, or give one to a crystal that really has none."], "caution": "Some of these results are doubtful; see the notes after them.", "structure": {"cell": {"a": 5.341, "b": 5.39, "c": 9.271, "beta": 125.14}, "sites": [["Na", "4e", 0.2428, 0.035, 0.7497], ["Fe", "2a", 0, 0, 0], ["I", "2d", 0.5, 0, 0.5], ["O", "4e", 0.1786, 0.2021, 0.4612], ["O", "4e", 0.2624, 0.7173, 0.4607], ["O", "4e", 0.3336, 0.016, 0.2578]], "relaxed_in": "r²SCAN", "starting_structure": "a calculated one from the Alexandria database"}, "values": {"sites": {"Na": {"Vzz_1e21_V_per_m2": -0.71, "asymmetry": 0.7, "isotope": "23Na", "quadrupole_coupling_size_MHz": 1.79, "highest_NQR_line_MHz": 0.965}, "Fe": {"Vzz_1e21_V_per_m2": 0.46, "asymmetry": 0.86}, "I": {"Vzz_1e21_V_per_m2": -1.0, "asymmetry": 0.63, "Vzz_axis": "at 19° to its shortest bond (to O)", "isotope": "127I", "quadrupole_coupling_size_MHz": 16.6, "highest_NQR_line_MHz": 4.67}, "O1": {"Vzz_1e21_V_per_m2": 15.6, "asymmetry": 0.03, "isotope": "17O", "quadrupole_coupling_size_MHz": 9.64, "highest_NQR_line_MHz": 2.89}, "O2": {"Vzz_1e21_V_per_m2": 15.7, "asymmetry": 0.05, "isotope": "17O", "quadrupole_coupling_size_MHz": 9.72, "highest_NQR_line_MHz": 2.91}, "O3": {"Vzz_1e21_V_per_m2": 15.9, "asymmetry": 0.06, "isotope": "17O", "quadrupole_coupling_size_MHz": 9.85, "highest_NQR_line_MHz": 2.95}}}, "ground_state": {"method": "r²SCAN", "program": "dft", "energy_above_hull_meV_per_atom": 12, "magnetic_order": "antiferromagnetic"}, "notes_on_the_results": {"notes": ["By Löwdin's projections, I's p orbital along the axis of Vzz holds 0.83 electrons, and the two across it 0.83 each on average. These counts move charge from anions to cations, so they compare only between sites with like neighbours, and to about 0.03 electron. In our tests an imbalance of under 0.2 electron followed the gradient poorly.", "Where the asymmetry is near 1, Vzz's sign and axis say little.", "The remaining notes are on the crystal's structure and ground state.", "Without a U, the gap in r²SCAN of a compound with moments on an open d shell can be several times too narrow."]}, "run_times": {"this_property": ["r²SCAN single point with electric field gradients (20 atoms, 200 k-points, spin-polarised): 52 s on 16 vCPUs (Intel Xeon).", "r²SCAN single point (20 atoms, 200 k-points, spin-polarised): 29 s on 16 vCPUs (AMD EPYC).", "Together these used 22 vCPU-minutes."]}}